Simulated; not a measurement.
{"formula": "V3Au2", "space_group": "I4/mmm", "property": "plasma frequency and Fermi velocity", "method": {"name": "r²SCAN", "program": "The DFT code and BoltzTraP2 26.3.1", "known_error": "In our tests on 28 metals, its plasma frequencies missed the measured ones by 13% in the median and were mostly too high, most of all in the magnets Fe and FeSn, at 1.7 and 2.6 times the measured."}, "notes": ["BoltzTraP2 interpolated the bands from 240 irreducible k-points. The sums over the Fermi surface are at 300 K, without spin–orbit coupling, averaged over magnetic domains. The plasma frequency is Drude's, unscreened. All electrons are taken to have one mean free path λ, which isn't calculated. Correlations that make electrons heavier are left out.", "These are the figures of the magnetic order that is given, and can change much with that order.", "The remaining notes are on the crystal's structure and ground state.", "r²SCAN can give a metal moments that are too large, or that the real one lacks, and can choose the wrong order."], "structure": {"cell": {"a": 3.114, "c": 15.664}, "sites": [["V", "2a", 0, 0, 0], ["V", "4e", 0, 0, 0.4126], ["Au", "4e", 0, 0, 0.1897]], "relaxed_in": "r²SCAN", "starting_structure": "a calculated one from the Open Quantum Materials Database"}, "values": {"plasma_frequency_eV": 3.7, "rms_fermi_velocity_1e5_m_per_s": 3.44, "resistivity_times_mean_free_path_1e-16_ohm_m2": 13.2, "lowest_plasma_frequency_eV": 2.75, "highest_plasma_frequency_eV": 4.09, "resistivity_times_mean_free_path_along_best_axis_1e-16_ohm_m2": 10.7, "resistivity_times_mean_free_path_along_worst_axis_1e-16_ohm_m2": 24.3}, "ground_state": {"method": "r²SCAN", "program": "dft", "energy_above_hull_meV_per_atom": 16, "magnetic_order": "antiferromagnetic"}, "notes_on_the_results": {"notes": ["The plasma frequency is 4.09 eV in the ab plane and 2.75 along c, with a root mean square of 3.70.", "The resistivity times λ is 10.7 × 10⁻¹⁶ Ω m² in the ab plane and 24.3 along c, with a harmonic mean of 13.2."]}, "run_times": {"this_property": ["r²SCAN single point with band energies, 3 runs (10 atoms, 576 k-points, spin-polarised): from 20 s (bands at 240 k-points) to 40 s (bands at 320 k-points) on 16 vCPUs (AMD EPYC), summing to 89 s.", "BoltzTraP2, band interpolation and Boltzmann transport, 2 runs (10 atoms, 12 bands): 4 s (102 irreducible k-points) and 4 s (240 irreducible k-points) on 4 vCPUs (Intel Xeon).", "Together these used 24 vCPU-minutes."]}}